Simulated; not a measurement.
{"formula": "Zr6MoCo5", "space_group": "Cmmm", "property": "relaxed structure and formation energy", "method": {"name": "r²SCAN", "program": "dft", "known_error": "On magnetic metals in our tests, it missed measured formation enthalpies by 0.08 eV per atom and volumes by 2% on average. Its competing phases and elements may have used any of our builds. Put on one zero, their energies agreed within 0.13 meV per atom in nine of ten, but about one magnetic run in fifty ended in another state."}, "notes": ["A learned potential took the relaxation's first steps, and DFT finished it. No distortion of lower symmetry was looked for, except any that an order of spins or orbitals brings, so the crystal may be unstable against one.", "The hull is built from a list of measured and predicted phases of these elements, in the same method. Most of those were relaxed by a learned potential and then loosely by DFT, which in a few left the potential's cell as it was.", "In our tests the cohesive energies of 22 transition metals missed by 0.4 eV per atom on average, and a compound carries its elements' errors in proportion.", "The states at the Fermi level are averaged over about 0.1 eV.", "A label such as Zr1 counts that element's sites, in the structure's order.", "The formation energy is relative to ω-Zr (lower in r²SCAN than its usual form), bcc Mo and ferromagnetic fcc Co (lower in r²SCAN than its usual form).", "Our list of phases has no other structure of this formula, so none was compared.", "r²SCAN puts the magnetic metals Cr, Fe and Co too low in energy beside many of their compounds, so one that has been made can seem unstable, most of all where that element is among its competing phases. In our tests, the formation energies of CoSb, Co₂P, Zr₂Co, HfCo₂, FeGe, FeSi and Cr₃Si lay about 0.1 to 0.2 eV per atom above measured ones, but those of Pt's alloys with Cr or Fe (CrPt₃, FePt, FePt₃ and Fe₃Pt) lay about as far below.", "r²SCAN can give a metal moments that are too large, or that the real one lacks, and can choose the wrong order."], "values": {"formation_energy_eV_per_atom": -0.246, "energy_above_hull_meV_per_atom": 35, "cohesive_energy_eV_per_atom": 5.53, "band_gap_eV": 0.0, "states_at_fermi_level_per_eV_per_atom": 0.6, "unenhanced_sommerfeld_coefficient_mJ_per_K2_per_mol_of_atoms": 1.4, "density_g_per_cm3": 7.71, "volume_Å3_per_atom": 16.84, "magnetic_order": "ferromagnetic", "kind_of_order_is_decided_in_this_method": true, "net_moment_μB_per_formula_unit": 3.84, "dimensions_of_bonding": 3, "is_polar": false, "nearest_neighbours_Å": {"Zr–Co": 2.77, "Zr–Mo": 2.81}, "neighbours": {"Zr1": "6 Co (4 at 2.79 and 2 at 2.82 Å), 2 Mo at 2.81 Å and 6 Zr (1 at 3.20, 4 at 3.24 and 1 at 3.25 Å)", "Zr2": "7 Co at 2.77 to 2.81 Å, 1 Mo at 2.81 Å and 6 Zr at 3.21 to 3.24 Å", "Mo": "8 Zr at 2.81 Å and 6 Co (2 at 3.23 and 4 at 3.24 Å)", "Co1": "8 Zr (4 at 2.79 and 4 at 2.81 Å), 2 Mo at 3.23 Å and 4 Co at 3.24 Å", "Co2": "8 Zr (2 at 2.77, 4 at 2.80 and 2 at 2.82 Å), 4 Co (2 at 3.21 and 2 at 3.23 Å) and 2 Mo at 3.24 Å", "Co3": "8 Zr (2 at 2.78, 2 at 2.79 and 4 at 2.80 Å) and 6 Co (4 at 3.23 and 2 at 3.24 Å)"}, "lowest_mixture_of_other_formulas": [{"formula": "ZrCo", "space_group": "Pm-3m", "share_of_atoms": 0.833, "formation_energy_eV_per_atom": -0.318, "structure_is_from": "the Materials Project"}, {"formula": "ZrMo2", "space_group": "Fd-3m", "share_of_atoms": 0.125, "formation_energy_eV_per_atom": -0.13, "structure_is_from": "the Materials Project"}, {"formula": "Zr", "share_of_atoms": 0.042}], "energy_above_that_mixture_meV_per_atom": 35}, "structure": {"cell": {"a": 4.573, "b": 13.705, "c": 6.45}, "sites": [["Zr", "4k", 0, 0, 0.2521], ["Zr", "8n", 0, 0.3324, 0.2504], ["Mo", "2b", 0.5, 0, 0], ["Co", "2c", 0.5, 0, 0.5], ["Co", "4i", 0, 0.1678, 0], ["Co", "4j", 0, 0.167, 0.5]], "relaxed_in": "r²SCAN", "before_relaxation": {"source": "a guess, made by putting other elements into a known structure and scaling its cell", "space_group": "Cmmm", "cell": {"a": 4.508, "b": 13.521, "c": 6.42}, "sites": [["Zr", "4k", 0, 0, 0.2496], ["Zr", "8n", 0, 0.3341, 0.2509], ["Mo", "2b", 0.5, 0, 0], ["Co", "2c", 0.5, 0, 0.5], ["Co", "4i", 0, 0.1685, 0], ["Co", "4j", 0, 0.1669, 0.5]]}}, "run_times": {"relaxation_and_ground_state": ["The learned potential PET-OMat, first guess at the structure, which DFT may not use (12 atoms): 8 s on 4 vCPUs (Intel Xeon).", "r²SCAN single point, 2 runs (12 atoms): 17 s (48 k-points, spin-polarised) and 33 s (216 k-points, light settings) on 4 vCPUs (AMD EPYC).", "r²SCAN single point, 32 runs (spin-polarised): from 7 s (12 atoms, 216 k-points, light settings) to 66 s (48 atoms, 60 k-points, light settings) on 16 vCPUs, summing to 16 min.", "r²SCAN relaxation, 3 runs (spin-polarised): from 21 s (12 atoms, 192 k-points, 6 steps) to 44 s (24 atoms, 96 k-points, 5 steps) on 16 vCPUs (AMD EPYC), summing to 1.8 min.", "r²SCAN single point with band energies (12 atoms, 432 k-points, bands at 214 k-points, spin-polarised): 33 s on 16 vCPUs (AMD EPYC).", "Together these used 5.1 vCPU-hours."]}}